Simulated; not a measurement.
{"formula": "BaSr6", "space_group": "P-1", "property": "Bader charges", "method": {"name": "r²SCAN, with Bader's analysis of the density", "program": "our DFT code", "known_error": "In our tests on over 100 crystals, our DFT code's and VASP's mean charges of an element differed by 0.01 e in the median, and by about 0.3 e at most, in perchlorates, where our DFT code's match a calculation with all the electrons."}, "notes": ["Sites are numbered by element in the order of the structure's list, and are given only where an element's atoms differ by 0.05 e or more.", "A Bader charge is not an oxidation state: in a salt it's usually smaller, and in an alloy it also counts how the atoms share the space.", "Our own script averages the atoms' charges, and gives any maximum of the density on a bond between two like atoms of a non-metal or metalloid to those atoms."], "caution": "Some of these results are doubtful; see the notes after them.", "structure": {"cell": {"a": 4.232, "b": 10.355, "c": 10.771, "alpha": 115.09, "beta": 101.32, "gamma": 97.85}, "sites": [["Ba", "1a", 0, 0, 0], ["Sr", "2i", 0.1467, 0.5652, 0.8551], ["Sr", "2i", 0.303, 0.142, 0.7081], ["Sr", "2i", 0.423, 0.7107, 0.5717]], "relaxed_in": "r²SCAN", "starting_structure": "a calculated one from the Alexandria database"}, "values": {"mean_charges_e": null}, "ground_state": {"method": "r²SCAN", "program": "our DFT code", "energy_above_hull_meV_per_atom": 1, "magnetic_order": "antiferromagnetic"}, "notes_on_the_results": {"notes": ["A run for this analysis departs from the ground state's: a moment differs by 0.18 μB. So one of the two isn't converged, or they are in different states. For that reason its figures, which follow, don't count as the crystal's values.", "Bader charges, in e, as each element's mean: Ba +0.34 and Sr −0.06.", "Where an element's atoms differ, their charges by site are: Sr1 −0.04, Sr2 −0.10 and Sr3 −0.02.", "The atoms' regions have mean volumes, in Å³, of: Ba 54.3 and Sr 58.6.", "The remaining notes are on the crystal's structure and ground state.", "The crystal's relaxation began in space group R-3 with 7 atoms in the primitive cell, and didn't keep that symmetry.", "DFT often gives a metal weak moments that the real one lacks, so this one's may not be real."]}, "run_times": {"this_property": ["Our DFT code, r²SCAN single point with Bader charges, 2 runs (14 atoms, 128 k-points, spin-polarised): 34 to 73 min each on 32 vCPUs (AMD EPYC).", "Our DFT code, r²SCAN single point with Bader charges, with its SCF unconverged (14 atoms, 128 k-points, spin-polarised): 12 min on 16 vCPUs (AMD EPYC).", "Together these used 60 vCPU-hours."]}}